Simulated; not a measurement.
{"formula": "Hf3Co2", "space_group": "C2/m", "property": "plasma frequency and Fermi velocity", "method": {"name": "r²SCAN", "program": "The DFT code and BoltzTraP2 26.3.1", "known_error": "In our tests on 28 metals, its plasma frequencies missed the measured ones by 13% in the median and were mostly too high, most of all in the magnets Fe and FeSn, at 1.7 and 2.6 times the measured."}, "notes": ["BoltzTraP2 interpolated the bands from 845 irreducible k-points. The sums over the Fermi surface are at 300 K, without spin–orbit coupling. The plasma frequency is Drude's, unscreened. All electrons are taken to have one mean free path λ, which isn't calculated. Correlations that make electrons heavier are left out.", "These are the figures of the magnetic order that is given, and can change much with that order.", "The remaining notes are on the crystal's structure and ground state.", "r²SCAN puts the magnetic metals Cr, Fe and Co too low in energy beside many of their compounds, so one that has been made can seem unstable, most of all where that element is among its competing phases.", "r²SCAN can give a metal moments that are too large, or that the real one lacks, and can choose the wrong order."], "structure": {"cell": {"a": 12.753, "b": 3.178, "c": 8.848, "beta": 106.07}, "sites": [["Hf", "4i", 0.092, 0, 0.1643], ["Hf", "4i", 0.3503, 0, 0.1208], ["Hf", "4i", 0.3661, 0, 0.502], ["Co", "4i", 0.0309, 0, 0.6569], ["Co", "4i", 0.2498, 0, 0.73]], "relaxed_in": "r²SCAN", "starting_structure": "a calculated one, made by putting other elements into a structure from the Materials Project or the Crystallography Open Database and relaxing it with the learned potential PET-OMat"}, "values": {"plasma_frequency_eV": 2.25, "rms_fermi_velocity_1e5_m_per_s": 2.23, "resistivity_times_mean_free_path_1e-16_ohm_m2": 23.6, "lowest_plasma_frequency_eV": 1.78, "highest_plasma_frequency_eV": 2.54, "resistivity_times_mean_free_path_along_best_axis_1e-16_ohm_m2": 19.8, "resistivity_times_mean_free_path_along_worst_axis_1e-16_ohm_m2": 34.8, "spin_polarisation_of_current_percent": 8}, "ground_state": {"method": "r²SCAN", "program": "dft", "energy_above_hull_meV_per_atom": 95, "magnetic_order": "ferrimagnetic"}, "notes_on_the_results": {"notes": ["The plasma frequency is 2.54 eV along b, 2.36 normal to the bc plane and 1.78 along c, with a root mean square of 2.25.", "The resistivity times λ is 19.8 × 10⁻¹⁶ Ω m² along b, 20.9 at 3° from the normal to the bc plane and 34.8 at 3° from c, with a harmonic mean of 23.6.", "The mean plasma frequency is 1.66 eV for the majority spin and 1.52 eV for the minority spin, which add in squares. In these sums the two spins have 0.34 and 0.33 states per eV and atom, with root-mean-square velocities of 2.31 and 2.14 × 10⁵ m/s. With one relaxation time, the current's spin polarisation is 8%, in favour of the majority spin."]}, "run_times": {"this_property": ["r²SCAN single point with band energies, 6 runs (10 atoms, 640 k-points, spin-polarised): from 63 s (bands at 138 k-points) to 1.8 min (bands at 422 k-points) on 16 vCPUs (AMD EPYC), summing to 8.6 min.", "BoltzTraP2, band interpolation and Boltzmann transport, 3 runs (10 atoms): from 5 s (13 bands, 138 irreducible k-points) to 8 s (14 bands, 845 irreducible k-points) on 4 vCPUs (AMD EPYC), summing to 19 s.", "Together these used 2.3 vCPU-hours."]}}